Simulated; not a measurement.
{"formula": "TiSn6F16", "space_group": "C2/c", "property": "effective masses", "method": {"name": "r²SCAN+rVV10 without spin–orbit coupling or phonons, as the bare bands' conductivity masses, averaged over each edge's carriers at 300 K", "program": "The DFT code and BoltzTraP2 26.3.1"}, "notes": ["The layers lie in the bc plane.", "A carrier's mass is the harmonic mean over directions.", "The distance to the next band is the least at one k-point, among the states within 0.1 eV of the edge.", "A density-of-states mass gives the effective density of states at 300 K, and can lie under the conductivity mass where a band isn't parabolic.", "Values are capped at 50 mₑ. A heavier mass is only rough, and the interpolation's noise can make it far too light.", "Coordinates of k are in the reciprocal axes of the conventional cell.", "The remaining notes are on the crystal's structure and ground state.", "The gap of a halide in r²SCAN+rVV10 is typically 25 to 35% too narrow, by our tests."], "caution": "Some of these results are doubtful; see the notes after them.", "structure": {"cell": {"a": 17.811, "b": 7.586, "c": 10.885, "beta": 90.97}, "sites": [["Ti", "4e", 0, 0.1709, 0.25], ["Sn", "8f", 0.0702, 0.331, 0.8929], ["Sn", "8f", 0.1437, 0.1048, 0.5295], ["Sn", "8f", 0.2073, 0.4103, 0.179], ["F", "8f", 0.0419, 0.1671, 0.093], ["F", "8f", 0.068, 0.346, 0.3008], ["F", "8f", 0.069, 0.0023, 0.797], ["F", "8f", 0.1307, 0.4947, 0.0116], ["F", "8f", 0.1504, 0.3594, 0.7504], ["F", "8f", 0.1607, 0.1593, 0.9541], ["F", "8f", 0.2202, 0.0068, 0.6575], ["F", "8f", 0.235, 0.1319, 0.4053]], "relaxed_in": "r²SCAN+rVV10", "starting_structure": "a calculated one from the Materials Project"}, "values": {"electron_mass_mₑ": "over 50", "electron_masses_by_direction_mₑ": {"along c": 37, "along b": "over 50", "normal to the bc plane": "over 50"}, "electron_mass_within_layers_mₑ": 45, "electron_density_of_states_mass_mₑ": 29, "effective_density_of_conduction_states_at_300_K_per_cm3": 4e+21, "conduction_bottom_at": "near k = (0.92, 0, −0.42)", "distance_to_the_next_conduction_band_eV": 0.0, "hole_mass_mₑ": 3.6, "hole_masses_by_direction_mₑ": {"normal to the ab plane": 2.2, "along a": 3.3, "along b": 16}, "hole_mass_within_layers_mₑ": 3.8, "hole_density_of_states_mass_mₑ": 5.4, "effective_density_of_valence_states_at_300_K_per_cm3": 3.2e+20, "valence_top_at": "near k = (1, 0.33, 0)", "distance_to_the_next_valence_band_eV": 0.0}, "ground_state": {"method": "r²SCAN+rVV10", "program": "dft", "energy_above_hull_meV_per_atom": 0, "magnetic_order": "none"}, "notes_on_the_results": {"notes": ["Electrons, whose edge lies at a point near k = (0.92, 0, −0.42): 36.7 mₑ along c, 58 along b and 690 normal to the bc plane, with a harmonic mean of 65. Within the layers the mass runs from 36.7 mₑ along c to 58 along b, with a harmonic mean of 45.0, or 42.3 with the heavier counted as 50. Their density-of-states mass, with all bands and valleys, is 29.4 mₑ. At the edge's own wavevector, the next band lies 0.01 eV higher. Among the states within 0.1 eV of the edge, that vertical distance falls to zero."], "on_the_method": {"known_error": "We have no test on bands as narrow as its electrons' and holes', whose masses depend strongly on the functional, and whose real carriers often hop as small polarons."}}, "run_times": {"this_property": ["r²SCAN+rVV10 single point with band energies, 6 runs (46 atoms, 18 k-points): from 13 s (bands at 2 k-points) to 2.4 min (bands at 320 k-points) on 16 vCPUs (AMD EPYC), summing to 7.7 min.", "BoltzTraP2, band interpolation and Boltzmann transport (46 atoms, 12 bands, 264 irreducible k-points): 4 s on 4 vCPUs (Intel Xeon).", "Together these used 2.1 vCPU-hours."]}}